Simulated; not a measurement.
{"molecule": "CoCp(PH3)", "what": "The cross section and rate for the ionisation of (cyclopentadienyl)(phosphine)cobalt by electrons, with its polarisability, in the gas", "formula": "C5H8CoP", "ligands": {"Cp": "cyclopentadienyl", "PH3": "phosphine"}, "about": "Each species is calculated as one molecule in vacuum, in its lowest form found. Molecules are chosen to fill series, and some have never been made.", "series": ["The ions of MCp(PH3), in the gas", "The ions of CoCpL (L neutral), in the gas"], "method": {"structure": "The lowest form found of the neutral, a triplet, from starts that the learned potential OrbMol-v2 proposed. It was relaxed in ωB97X-D3(BJ), in PySCF.", "cross_section": "The binary-encounter-Bethe (BEB) model of Kim and Rudd (Phys. Rev. A 50, 3954), a formula with no fitted constant, on the binding and kinetic energies of Hartree–Fock orbitals from PySCF 2.15.1. Those are in def2-TZVP. The level with the largest share (60%) of the orbital that ωB97X-D3(BJ)'s ion lacks is moved to ωB97M-V's vertical ionisation energy, as is any that lies above that, and the others keep Hartree–Fock's energies, which are often too deep. The rates depend strongly on those levels, so they're rougher than the peak. It's the total over all the ions that a collision gives, but leaves out excitation followed by autoionisation. Orbitals of like energies are listed together. Atoms beyond Ne have that basis uncontracted, and SBKJC core potentials, after Huo and Kim (Chem. Phys. Lett. 319, 576). Ionisation from those cores is left out.", "on_G₀W₀'s_levels": "The same sum, on ωB97X-D3(BJ)'s orbitals in that basis, with their binding energies from PySCF's G₀W₀ (density-fitted, by analytic continuation), and with no level moved. Each estimates a band of the photoelectron spectrum, without spin–orbit coupling, though beyond about 20 eV a real band often breaks up into satellites. Levels that DFT puts deeper than 40 eV only keep DFT's energies, and are marked so. A level's make-up is Löwdin's, in the free atoms' orbitals. Each spin has levels of its own, which only roughly stand for the ion's multiplets.", "dipole_and_polarisability": "ωB97M-V without its VV10 term, in PySCF, with all electrons in x2c-TZVPPall and diffuse functions. The polarisability is the electronic part alone, from the dipole in small static fields."}, "checks_against_measurements": ["On 1 measured peak cross section of a transition metal's compound, BEB on Hartree–Fock's levels is off by 0.30 Å² (2.0%), but that is too few to judge. BEB on G₀W₀'s levels is off by 9.7%.", "The rates, and the cross sections away from the peak, aren't checked.", "On 23 measured first photoelectron bands of transition metals' compounds (mostly closed shells), G₀W₀ is off by a mean of 0.25 eV (2.6%) and at most 0.7 eV, which passes the limit of 5% that was set beforehand. Their deeper levels aren't checked.", "On 16 measured polarisabilities (of hydrides, halides, three metallocenes and OsO4), ωB97M-V is off by a mean of 0.31 Å³ (3.6%), which passes the limit of 6% that was set beforehand, as do its trends. It had no case like this one, so this counts as unchecked."], "vertical_ionisation_energy_eV": {"ωB97M-V": 6.51, "PBE0-D3(BJ)": 6.43, "r²SCAN-D4": 6.61, "B2GP-PLYP-D3(BJ)": 6.98, "CCSD(T)": 6.63}, "Hartree–Fock_orbitals_[binding_eV,kinetic_eV,electrons]": [[7.3, 42.9, 1], [7.6, 43.9, 1], [7.6, 72.9, 1], [8.3, 39.6, 1], [9.4, 119.5, 1], [10.2, 180.8, 1, "moved to the ionisation energy"], [10.5, 180.2, 1], [11.1, 62.2, 1], [12.2, 22.0, 1], [12.5, 176.6, 3], [13.6, 36.9, 2], [13.6, 88.1, 1], [13.7, 49.2, 1], [13.8, 71.8, 1], [13.9, 97.9, 1], [14.2, 28.2, 1], [14.3, 40.8, 1], [14.5, 33.5, 2], [14.9, 48.7, 1], [15.1, 18.3, 2], [15.1, 33.0, 1], [15.3, 78.7, 1], [15.5, 103.6, 1], [18.7, 28.5, 2], [19.5, 36.0, 4], [24.1, 10.7, 2], [25.5, 41.5, 4], [31.2, 38.2, 2], [74.3, 113.2, 3], [81.2, 115.0, 3], [117.9, 59.8, 1], [123.7, 60.4, 1], [305.0, 435.9, 10]], "BEB_cross_section_Å²": {"8 eV": 0.208, "10 eV": 1.06, "12 eV": 1.95, "15 eV": 3.59, "20 eV": 7.23, "30 eV": 12.7, "50 eV": 17.4, "70 eV": 18.6, "100 eV": 18.4, "200 eV": 15.2, "500 eV": 9.28, "1000 eV": 5.74}, "its_peak": {"eV": 78, "Å²": 18.7}, "BEB_rate_coefficient_for_Maxwellian_electrons_m³_per_s": {"kT = 2 eV": {"value": 1.2e-15, "with_the_methods'_highest_and_lowest_ionisation_energies": [1.1e-15, 1.2e-15]}, "kT = 3 eV": {"value": 6.2e-15, "with_the_methods'_highest_and_lowest_ionisation_energies": [6.1e-15, 6.2e-15]}, "kT = 5 eV": {"value": 3e-14, "with_the_methods'_highest_and_lowest_ionisation_energies": [3e-14, 3e-14]}, "kT = 10 eV": {"value": 1.4e-13, "with_the_methods'_highest_and_lowest_ionisation_energies": [1.3e-13, 1.4e-13]}}, "on_G₀W₀'s_levels": {"G₀W₀_levels_[binding_eV,kinetic_eV,electrons,make-up]": [[6.6, 131.7, 1, "62% Co 3d, 29% C 2p"], [6.9, 161.6, 1, "77% Co 3d, 21% C 2p"], [7.0, 73.6, 1, "67% C 2p"], [7.2, 75.6, 1, "73% C 2p, 21% Co 3d"], [7.4, 155.8, 1, "75% Co 3d"], [8.2, 95.9, 1, "57% C 2p, 41% Co 3d"], [8.2, 183.8, 1, "86% Co 3d"], [8.4, 76.3, 1, "67% C 2p, 31% Co 3d"], [8.4, 184.8, 1, "88% Co 3d"], [8.5, 189.2, 1, "90% Co 3d"], [9.5, 113.3, 1, "47% Co 3d, 31% C 2p"], [9.8, 159.1, 1, "71% Co 3d, 25% C 2p"], [11.5, 24.6, 1, "58% P 3p"], [11.7, 62.1, 1, "36% P 3p, 26% C 2p"], [12.5, 37.7, 4, "78% C 2p"], [13.1, 26.3, 1, "67% C 2p"], [13.2, 44.4, 2, "65% C 2p, 24% H 1s"], [13.3, 34.7, 3, "64% C 2p, 21% H 1s"], [14.2, 17.9, 2, "47% H 1s, 45% P 3p"], [14.2, 20.4, 2, "44% H 1s, 44% P 3p"], [17.0, 27.8, 2, "55% C 2p, 30% H 1s"], [17.4, 36.7, 4, "48% C 2p, 25% C 2s"], [21.5, 10.8, 2, "58% P 3s, 36% H 1s"], [21.9, 42.2, 4, "55% C 2s, 30% C 2p"], [26.3, 38.7, 2, "63% C 2s, 25% C 2p"], [65.7, 113.5, 3, "100% Co 3p", "DFT's"], [68.5, 114.6, 3, "99% Co 3p", "DFT's"], [103.8, 59.8, 1, "98% Co 3s", "DFT's"], [106.4, 60.2, 1, "98% Co 3s", "DFT's"], [279.2, 435.5, 10, "99% C 1s", "DFT's"]], "BEB_cross_section_Å²": {"8 eV": 0.295, "10 eV": 1.21, "12 eV": 2.25, "15 eV": 4.56, "20 eV": 8.97, "30 eV": 15.4, "50 eV": 20.6, "70 eV": 21.8, "100 eV": 21.5, "200 eV": 17.6, "500 eV": 10.8, "1000 eV": 6.68}, "its_peak": {"eV": 77, "Å²": 21.9}, "BEB_rate_coefficient_for_Maxwellian_electrons_m³_per_s": {"kT = 2 eV": 1.4e-15, "kT = 3 eV": 7.5e-15, "kT = 5 eV": 3.7e-14, "kT = 10 eV": 1.6e-13}, "agreement": "Its first level, at 6.58 eV, is 1% above ωB97M-V's vertical ionisation energy. Its peak is 17% above that on Hartree–Fock's levels, and its rate at kT = 3 eV is 22% above theirs."}, "in_ωB97M-V": {"dipole_moment_D": 2.9, "mean_polarisability_Å³": 16.5}, "atoms_in_ωB97X-D3(BJ)_Å": "Co 0.000 0.000 0.000; C 2.043 -0.544 0.432; C 2.003 0.875 0.375; C 1.573 1.253 -0.934; C 1.348 0.067 -1.683; C 1.636 -1.055 -0.842; H 2.349 -1.141 1.292; H 2.262 1.555 1.187; H 1.447 2.273 -1.298; H 1.030 0.020 -2.726; H 1.616 -2.104 -1.139; P -1.510 1.293 0.867; H -2.089 1.063 2.138; H -2.723 1.615 0.211; H -1.081 2.616 1.105", "run_times": ["ωB97X-D3(BJ) relaxations of a neutral species, with its vibrations, and its single points in four functionals and with spin–orbit coupling, and its ions at that structure, its Hartree–Fock orbitals and its dipole in small fields, in PySCF (15 atoms): 1,718 s on 8 vCPUs (AMD EPYC).", "ωB97X-D3(BJ) single points of a neutral and its cation, with the neutral's Hartree–Fock orbitals and G0W0 levels, in PySCF (15 atoms): 265 s on 8 vCPUs (AMD EPYC)."]}